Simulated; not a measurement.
{"material": "Si₀.₄₃₇₅Ge₀.₅₆₂₅/Ge on Si₀.₅Ge₀.₅(001)", "family": "junctions of silicon, germanium and tin", "design": {"substrate": "Si0.5Ge0.5", "face": "001", "first": "Si0.4375Ge0.5625", "second": "Ge"}, "junction": "Si₀.₄₃₇₅Ge₀.₅₆₂₅/Ge on Si₀.₅Ge₀.₅(001)", "substrate": "Si0.5Ge0.5", "face": "001", "method": "VASP. Each layer is strained to the substrate's lattice and relaxed in r²SCAN+rVV10. Its band edges are HSE06's, plus the shift that spin–orbit coupling gives the valence edge in r²SCAN. A superlattice of the two, relaxed in r²SCAN, lines them up. An alloy's conduction edge is the centre of its lowest unfolded valley. Its valence edge comes from the centre of its cell's three top levels, split again by the standard three-band formula, with its parents' calculated splitting under this strain and the cell's own strength of spin–orbit coupling.", "check_against_measurements": {"summary": "Against 19 measured junctions on (001), the barrier for holes missed by 0.10 eV on average, which passed narrowly. Most were measured by only one laboratory each, 17 have pure silicon as one side, and only three differ in tin, by up to 10%. The four barriers for electrons all join silicon to alloys with at most 35% germanium, so those in germanium-rich or tin alloys are unchecked, as are junctions of germanium with its tin alloys, the (110) face and the gaps.", "properties": {"barrier for holes": {"bar": "met", "least_change_taken_as_resolved": "0.2 eV"}, "barrier for electrons": {"bar": "missed, with only four measured junctions against the six needed, though those were 0.05 eV off on average", "least_change_taken_as_resolved": "0.2 eV"}}}, "limits": "The atoms are at rest and the interfaces abrupt. Each layer is taken as coherent and uniform, whether or not it could be grown so. This method's gaps are mostly too small, by up to about 0.3 eV in cubic III–V compounds, 0.5 in cubic II–VI ones and 0.9 in ZnO, so it can close a narrow gap that is really open. Against the centre of the top levels in cells of 256 atoms, in r²SCAN without spin–orbit coupling, an alloy's valence edge was mostly within 0.04 eV, but up to 0.12 too low in alloys of very unlike anions, whose highest, partly localised level lay up to 0.18 above it. The small cell also mixes the valleys, so the conduction edge can lie 0.3 eV above the cell's lowest level, and is then uncertain by about 0.1.", "definition": "A barrier is the step in energy that a carrier meets in passing from the first layer into the second, as the mean of the superlattice's two interfaces. For electrons it is the second layer's conduction edge less the first's, and for holes the first layer's valence edge less the second's.", "barriers_eV": {"HSE06": {"electrons": 0.173, "holes": -0.424}, "HSE06 with spin–orbit coupling": {"electrons": 0.173, "holes": -0.458}}, "alignment_as_calculated": "of type II, with electrons in the first layer and holes in the second, whose edges lie 0.51 eV apart, though its smaller barrier is near enough to zero for the method's error to change the type", "first_layer": {"material": "Si0.4375Ge0.5625", "cell": "one special quasirandom structure of 32 atoms", "unstrained_a_by_Vegards_law_A": 5.555, "mean_strain_in_plane_percent": -0.25, "strain_along_growth_axis_percent": -0.1, "mean_tensile_stress_in_plane_GPa": -0.2, "mean_bond_lengths_A": {"Ge–Ge": 2.436, "Si–Ge": 2.395, "Si–Si": 2.357}, "band_gap_eV": {"HSE06": 1.03, "HSE06 with spin–orbit coupling": 0.966}, "HSE06_valleys_above_conduction_edge_eV": {"Δ": [0.01, 0.01, 0.0], "X": [0.13, 0.14, 0.13], "L": [0.36, 0.38, 0.38, 0.35], "Γ": [1.31]}, "splitting_of_top_two_valence_bands_from_its_parents_under_this_strain_eV": 0.023, "small_cells_own_highest_level_above_the_valence_edge_eV": 0.002, "structure_before_relaxing": {"cell_A": [[7.836, 0.0, 0.0], [0.0, 7.836, 0.0], [0.0, 0.0, 11.136]], "symbols": ["Si", "Ge", "Ge", "Si", "Si", "Si", "Ge", "Si", "Ge", "Ge", "Si", "Si", "Ge", "Ge", "Si", "Ge", "Ge", "Si", "Ge", "Si", "Ge", "Si", "Ge", "Ge", "Ge", "Ge", "Si", "Ge", "Ge", "Si", "Si", "Ge"], "positions_A": [[0.0, 0.0, 0.696], [1.959, 0.0, 2.088], [1.959, 1.959, 3.48], [0.0, 1.959, 4.872], [0.0, 0.0, 6.264], [1.959, 0.0, 7.656], [1.959, 1.959, 9.048], [0.0, 1.959, 10.44], [0.0, 3.918, 0.696], [1.959, 3.918, 2.088], [1.959, 5.877, 3.48], [0.0, 5.877, 4.872], [0.0, 3.918, 6.264], [1.959, 3.918, 7.656], [1.959, 5.877, 9.048], [0.0, 5.877, 10.44], [3.918, 0.0, 0.696], [5.877, 0.0, 2.088], [5.877, 1.959, 3.48], [3.918, 1.959, 4.872], [3.918, 0.0, 6.264], [5.877, 0.0, 7.656], [5.877, 1.959, 9.048], [3.918, 1.959, 10.44], [3.918, 3.918, 0.696], [5.877, 3.918, 2.088], [5.877, 5.877, 3.48], [3.918, 5.877, 4.872], [3.918, 3.918, 6.264], [5.877, 3.918, 7.656], [5.877, 5.877, 9.048], [3.918, 5.877, 10.44]]}, "structure_after_relaxing": {"cell_A": [[7.836, 0.0, 0.0], [0.0, 7.836, 0.0], [0.0, 0.0, 11.099]], "symbols": ["Si", "Ge", "Ge", "Si", "Si", "Si", "Ge", "Si", "Ge", "Ge", "Si", "Si", "Ge", "Ge", "Si", "Ge", "Ge", "Si", "Ge", "Si", "Ge", "Si", "Ge", "Ge", "Ge", "Ge", "Si", "Ge", "Ge", "Si", "Si", "Ge"], "positions_A": [[-0.029, 0.014, 0.694], [1.925, -0.022, 2.086], [1.952, 1.95, 3.526], [-0.008, 1.928, 4.9], [-0.001, -0.014, 6.243], [1.927, -0.022, 7.614], [1.921, 1.92, 9.02], [-0.009, 1.927, 10.427], [-0.0, 3.903, 0.666], [1.946, 3.941, 2.116], [1.923, 5.887, 3.494], [-0.006, 5.91, 4.846], [-0.03, 3.933, 6.215], [1.946, 3.94, 7.64], [1.95, 5.913, 8.99], [-0.008, 5.911, 10.372], [3.948, -0.016, 0.722], [5.91, -0.022, 2.086], [5.885, 1.92, 3.497], [3.926, 1.946, 4.875], [3.918, 0.014, 6.272], [5.908, -0.022, 7.613], [5.916, 1.951, 8.99], [3.926, 1.947, 10.401], [3.918, 3.936, 0.694], [5.89, 3.94, 2.114], [5.915, 5.914, 3.468], [3.926, 5.89, 4.818], [3.949, 3.903, 6.243], [5.89, 3.94, 7.638], [5.886, 5.885, 8.964], [3.925, 5.891, 10.341]]}}, "second_layer": {"material": "Ge", "cell": "four atoms", "unstrained_a_by_Vegards_law_A": 5.65, "mean_strain_in_plane_percent": -1.93, "strain_along_growth_axis_percent": 1.45, "mean_tensile_stress_in_plane_GPa": -3.0, "mean_bond_lengths_A": {"Ge–Ge": 2.427}, "band_gap_eV": {"HSE06": 0.778, "HSE06 with spin–orbit coupling": 0.681}, "HSE06_valleys_above_conduction_edge_eV": {"L": [0.0, 0.0, 0.0, 0.0], "Δ": [0.03, 0.03, 0.36], "X": [0.25, 0.25, 0.54], "Γ": [0.27]}, "r2SCAN_splitting_of_top_two_valence_bands_eV": 0.123, "structure_before_relaxing": {"cell_A": [[3.918, 0.0, 0.0], [0.0, 3.918, 0.0], [0.0, 0.0, 5.754]], "symbols": ["Ge", "Ge", "Ge", "Ge"], "positions_A": [[0.0, 0.0, 0.719], [1.959, 0.0, 2.158], [1.959, 1.959, 3.597], [0.0, 1.959, 5.035]]}, "structure_after_relaxing": {"cell_A": [[3.918, 0.0, 0.0], [0.0, 3.918, 0.0], [0.0, 0.0, 5.732]], "symbols": ["Ge", "Ge", "Ge", "Ge"], "positions_A": [[0.0, -0.0, 0.716], [1.959, 0.0, 2.149], [1.959, 1.959, 3.582], [-0.0, 1.959, 5.015]]}}, "superlattice_before_relaxing": {"cell_A": [[7.836, 0.0, 0.0], [0.0, 7.836, 0.0], [0.0, 0.0, 33.844]], "symbols": ["Si", "Ge", "Ge", "Si", "Si", "Si", "Ge", "Si", "Ge", "Ge", "Si", "Si", "Ge", "Ge", "Si", "Ge", "Ge", "Si", "Ge", "Si", "Ge", "Si", "Ge", "Ge", "Ge", "Ge", "Si", "Ge", "Ge", "Si", "Si", "Ge", "Si", "Ge", "Ge", "Si", "Ge", "Ge", "Si", "Si", "Ge", "Si", "Ge", "Si", "Ge", "Ge", "Si", "Ge", "Ge", "Ge", "Ge", "Ge", "Ge", "Ge", "Ge", "Ge", "Ge", "Ge", "Ge", "Ge", "Ge", "Ge", "Ge", "Ge", "Ge", "Ge", "Ge", "Ge", "Ge", "Ge", "Ge", "Ge", "Ge", "Ge", "Ge", "Ge", "Ge", "Ge", "Ge", "Ge", "Ge", "Ge", "Ge", "Ge", "Ge", "Ge", "Ge", "Ge", "Ge", "Ge", "Ge", "Ge", "Ge", "Ge", "Ge", "Ge"], "positions_A": [[7.807, 0.014, 0.694], [1.925, 7.814, 2.086], [1.952, 1.95, 3.526], [7.828, 1.928, 4.9], [7.835, 7.822, 6.243], [1.927, 7.814, 7.614], [1.921, 1.92, 9.02], [7.827, 1.927, 10.427], [7.836, 3.903, 0.666], [1.946, 3.941, 2.116], [1.923, 5.887, 3.494], [7.83, 5.91, 4.846], [7.806, 3.933, 6.215], [1.946, 3.94, 7.64], [1.95, 5.913, 8.99], [7.828, 5.911, 10.372], [3.948, 7.82, 0.722], [5.91, 7.814, 2.086], [5.885, 1.92, 3.497], [3.926, 1.946, 4.875], [3.918, 0.014, 6.272], [5.908, 7.814, 7.613], [5.916, 1.951, 8.99], [3.926, 1.947, 10.401], [3.918, 3.936, 0.694], [5.89, 3.94, 2.114], [5.915, 5.914, 3.468], [3.926, 5.89, 4.818], [3.949, 3.903, 6.243], [5.89, 3.94, 7.638], [5.886, 5.885, 8.964], [3.925, 5.891, 10.341], [7.807, 0.014, 11.792], [1.925, 7.814, 13.185], [1.952, 1.95, 14.625], [7.828, 1.928, 15.999], [7.836, 3.903, 11.765], [1.946, 3.941, 13.214], [1.923, 5.887, 14.593], [7.83, 5.91, 15.945], [3.948, 7.82, 11.82], [5.91, 7.814, 13.185], [5.885, 1.92, 14.596], [3.926, 1.946, 15.974], [3.918, 3.936, 11.793], [5.89, 3.94, 13.213], [5.915, 5.914, 14.567], [3.926, 5.89, 15.916], [0.0, 0.0, 17.365], [1.959, 0.0, 18.798], [1.959, 1.959, 20.231], [0.0, 1.959, 21.664], [0.0, 0.0, 23.097], [1.959, 0.0, 24.53], [1.959, 1.959, 25.963], [0.0, 1.959, 27.396], [0.0, 0.0, 28.829], [1.959, 0.0, 30.262], [1.959, 1.959, 31.695], [0.0, 1.959, 33.128], [0.0, 3.918, 17.365], [1.959, 3.918, 18.798], [1.959, 5.877, 20.231], [0.0, 5.877, 21.664], [0.0, 3.918, 23.097], [1.959, 3.918, 24.53], [1.959, 5.877, 25.963], [0.0, 5.877, 27.396], [0.0, 3.918, 28.829], [1.959, 3.918, 30.262], [1.959, 5.877, 31.695], [0.0, 5.877, 33.128], [3.918, 0.0, 17.365], [5.877, 0.0, 18.798], [5.877, 1.959, 20.231], [3.918, 1.959, 21.664], [3.918, 0.0, 23.097], [5.877, 0.0, 24.53], [5.877, 1.959, 25.963], [3.918, 1.959, 27.396], [3.918, 0.0, 28.829], [5.877, 0.0, 30.262], [5.877, 1.959, 31.695], [3.918, 1.959, 33.128], [3.918, 3.918, 17.365], [5.877, 3.918, 18.798], [5.877, 5.877, 20.231], [3.918, 5.877, 21.664], [3.918, 3.918, 23.097], [5.877, 3.918, 24.53], [5.877, 5.877, 25.963], [3.918, 5.877, 27.396], [3.918, 3.918, 28.829], [5.877, 3.918, 30.262], [5.877, 5.877, 31.695], [3.918, 5.877, 33.128]]}, "superlattice_after_relaxing": {"cell_A": [[7.836, 0.0, 0.0], [0.0, 7.836, 0.0], [0.0, 0.0, 33.844]], "symbols": ["Si", "Ge", "Ge", "Si", "Si", "Si", "Ge", "Si", "Ge", "Ge", "Si", "Si", "Ge", "Ge", "Si", "Ge", "Ge", "Si", "Ge", "Si", "Ge", "Si", "Ge", "Ge", "Ge", "Ge", "Si", "Ge", "Ge", "Si", "Si", "Ge", "Si", "Ge", "Ge", "Si", "Ge", "Ge", "Si", "Si", "Ge", "Si", "Ge", "Si", "Ge", "Ge", "Si", "Ge", "Ge", "Ge", "Ge", "Ge", "Ge", "Ge", "Ge", "Ge", "Ge", "Ge", "Ge", "Ge", "Ge", "Ge", "Ge", "Ge", "Ge", "Ge", "Ge", "Ge", "Ge", "Ge", "Ge", "Ge", "Ge", "Ge", "Ge", "Ge", "Ge", "Ge", "Ge", "Ge", "Ge", "Ge", "Ge", "Ge", "Ge", "Ge", "Ge", "Ge", "Ge", "Ge", "Ge", "Ge", "Ge", "Ge", "Ge", "Ge"], "positions_A": [[7.813, -0.002, 0.703], [1.926, 7.816, 2.095], [1.952, 1.948, 3.538], [7.828, 1.926, 4.908], [7.835, 7.821, 6.248], [1.926, 7.813, 7.617], [1.92, 1.918, 9.024], [7.826, 1.925, 10.431], [7.836, 3.916, 0.686], [1.948, 3.938, 2.131], [1.925, 5.889, 3.502], [7.829, 5.912, 4.849], [7.805, 3.934, 6.218], [1.946, 3.94, 7.644], [1.949, 5.914, 8.993], [7.827, 5.913, 10.373], [3.943, 7.828, 0.718], [5.91, 7.817, 2.085], [5.886, 1.916, 3.506], [3.927, 1.945, 4.883], [3.918, 0.015, 6.278], [5.91, 7.814, 7.617], [5.916, 1.951, 8.993], [3.927, 1.946, 10.404], [3.918, 3.925, 0.707], [5.888, 3.938, 2.129], [5.913, 5.918, 3.471], [3.927, 5.891, 4.824], [3.95, 3.903, 6.248], [5.891, 3.94, 7.642], [5.887, 5.885, 8.965], [3.926, 5.894, 10.342], [7.805, 0.012, 11.798], [1.923, 7.814, 13.189], [1.955, 1.954, 14.623], [7.832, 1.955, 15.989], [7.836, 3.904, 11.766], [1.948, 3.943, 13.213], [1.922, 5.885, 14.596], [7.833, 5.885, 15.949], [3.95, 7.819, 11.827], [5.912, 7.814, 13.198], [5.882, 1.93, 14.6], [3.923, 1.95, 15.979], [3.918, 3.938, 11.791], [5.888, 3.943, 13.212], [5.916, 5.907, 14.577], [3.923, 5.889, 15.923], [-0.0, -0.006, 17.352], [1.957, -0.002, 18.794], [1.957, 1.963, 20.219], [0.0, 1.96, 21.658], [0.001, -0.0, 23.091], [1.959, -0.0, 24.525], [1.959, 1.959, 25.958], [0.001, 1.959, 27.391], [-0.0, 0.0, 28.823], [1.959, 0.0, 30.254], [1.958, 1.948, 31.7], [-0.004, 1.926, 33.135], [-0.005, 3.925, 17.341], [1.957, 3.921, 18.779], [1.959, 5.874, 20.222], [0.001, 5.876, 21.658], [0.0, 3.918, 23.092], [1.96, 3.918, 24.525], [1.959, 5.876, 25.959], [0.001, 5.876, 27.392], [0.001, 3.916, 28.828], [1.956, 3.916, 30.27], [1.954, 5.886, 31.694], [-0.004, 5.905, 33.132], [3.919, 0.016, 17.367], [5.88, -0.002, 18.795], [5.88, 1.961, 20.222], [3.918, 1.959, 21.654], [3.917, 0.0, 23.09], [5.877, -0.0, 24.525], [5.877, 1.96, 25.959], [3.917, 1.961, 27.393], [3.918, 0.001, 28.823], [5.876, 0.0, 30.254], [5.877, 1.954, 31.692], [3.921, 1.955, 33.131], [3.924, 3.905, 17.348], [5.879, 3.921, 18.788], [5.877, 5.876, 20.226], [3.918, 5.877, 21.657], [3.918, 3.918, 23.09], [5.877, 3.918, 24.525], [5.876, 5.876, 25.96], [3.917, 5.875, 27.394], [3.916, 3.916, 28.832], [5.88, 3.916, 30.261], [5.881, 5.88, 31.686], [3.921, 5.88, 33.114]]}, "run_times": ["r²SCAN+rVV10 relaxation of a strained layer in VASP, 2 runs (4 to 32 atoms): 169 to 1,378 s each on 16 vCPUs (AMD EPYC, Intel Xeon).", "r²SCAN and HSE06 levels of a strained layer in VASP, 2 runs (4 to 32 atoms): 235 to 2,045 s each on 16 vCPUs (AMD EPYC).", "r²SCAN levels of a strained layer, without and with spin–orbit coupling, in VASP, 2 runs (4 to 32 atoms): 37 to 721 s each on 16 vCPUs (AMD EPYC).", "r²SCAN relaxation of the superlattice in VASP (96 atoms): 887 s on 60 vCPUs (AMD EPYC)."]}